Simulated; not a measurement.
{"formula": "GaGe2Bi", "space_group": "I-42d", "property": "electric field gradients and quadrupole couplings", "method": {"name": "r²SCAN+rVV10", "program": "dft", "known_error": "In our tests on 74 crystals, 83 quadrupole couplings of various elements lay typically 10% from the measured ones, and within 25% four times in five, though small ones can be far off."}, "notes": ["The gradients are for atoms at rest. Vzz is the tensor's principal value of largest size. A coupling is the size of eQVzz/h, for the isotope's tabulated quadrupole moment Q (Stone, IAEA, INDC(NDS)-0833, 2021, and for Bi arXiv:2503.19488). The gradients are calculated with harder PAW data than usual, which can change the gradients at elements other than Bi by about a tenth.", "Spin–orbit coupling is left out, which can move the gradients at and beside Bi. In our tests it moved some heavy elements' by next to nothing, and Bi's in Bi₂Se₃ by over half."], "caution": "Some of these results are doubtful; see the notes after them.", "structure": {"cell": {"a": 5.995, "c": 12.063}, "sites": [["Ga", "4a", 0, 0, 0], ["Ge", "8d", 0.2083, 0.25, 0.125], ["Bi", "4b", 0, 0, 0.5]], "relaxed_in": "r²SCAN+rVV10", "starting_structure": "a calculated one from the Alexandria database"}, "values": {"sites": {"Ga": {"Vzz_1e21_V_per_m2": -1.21, "asymmetry": 0.0, "isotope": "69Ga", "quadrupole_coupling_size_MHz": 4.99, "highest_NQR_line_MHz": 2.5}, "Ge": {"Vzz_1e21_V_per_m2": -15.1, "asymmetry": 0.54, "isotope": "73Ge", "quadrupole_coupling_size_MHz": 71.5, "highest_NQR_line_MHz": 11.6}, "Bi": {"Vzz_1e21_V_per_m2": -0.08, "asymmetry": 0.0, "Vzz_axis": "along c", "isotope": "209Bi", "quadrupole_coupling_size_MHz": 0.832, "highest_NQR_line_MHz": 0.139}}}, "ground_state": {"method": "r²SCAN+rVV10", "program": "dft", "energy_above_hull_meV_per_atom": 108, "magnetic_order": "none"}, "notes_on_the_results": {"notes": ["At Bi, a coarser mesh of k-points changes the gradient by 39%.", "By Löwdin's projections, Bi's p orbital along the axis of Vzz holds 1.01 electrons, and the two across it 1.00 each on average. These counts move charge from anions to cations, so they compare only between sites with like neighbours, and to about 0.03 electron. In our tests an imbalance of under 0.2 electron followed the gradient poorly.", "At Ga and Ge, a coarser mesh of k-points may change the gradient by up to a quarter, or by 0.04 × 10²¹ V/m² where it is small."]}, "run_times": {"this_property": ["r²SCAN+rVV10 single point with electric field gradients, 2 runs (8 atoms, 800 eV cutoff): 46 s (864 k-points) and 83 s (2,025 k-points) on 16 vCPUs (AMD EPYC).", "r²SCAN+rVV10 single point (8 atoms, 392 k-points): 39 s on 4 vCPUs (AMD EPYC).", "Together these used 37 vCPU-minutes."]}}